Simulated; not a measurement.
{"formula": "BaMn2P2", "space_group": "I4/mmm", "property": "relaxed structure and ground state", "method": {"name": "LDA", "program": "dft", "in_general": "The crystal is relaxed with density functional theory in a plane-wave PAW code, using LDA, the local density approximation, with spin. DFT starts from a learned potential's guess (PET-MAD or PET-OMat) where that lies near the starting structure, and from the starting structure too where the guess goes far. A few collinear magnetic orders are tried wherever a moment survives, and the relaxation keeps the starting symmetry unless such an order lowers it. All this is at 0 K, for perfectly ordered crystals, without zero-point energy, spin–orbit coupling, a Hubbard U or long-range dispersion forces.", "caveats": ["Its PAW files were made for PBE, and in tests two programs' LDA formation energies typically differed by 0.01 eV per atom, and by 0.02 in oxides."]}, "structure": {"cell": {"a": 3.737, "c": 12.357}, "sites": [["Ba", "2a", 0, 0, 0], ["Mn", "4d", 0, 0.5, 0.25], ["P", "4e", 0, 0, 0.3461]], "relaxed_in": "LDA", "starting_structure": "a measured one from the Crystallography Open Database", "before_relaxation": {"space_group": "I4/mmm", "cell": {"a": 4.037, "c": 13.061}, "sites": [["Ba", "2a", 0, 0, 0], ["Mn", "4d", 0, 0.5, 0.25], ["P", "4e", 0, 0, 0.357]]}}, "values": {"volume_Å3_per_atom": 17.25, "density_g_per_cm3": 5.95, "formation_energy_eV_per_atom": -0.818, "band_gap_eV": 0.0, "magnetic_order": "ferromagnetic", "net_spin_moment_μB_per_formula_unit": 2.26, "largest_atomic_spin_moment_μB": 1.11}, "measured": ["The calculation began from the structure of COD 7221162 (Zeitschrift fuer Naturforschung, Teil B. Anorganische Chemie, Organische Chemie (33,1978-41,1986) 35 141 1980)."], "notes_on_the_results": {"notes": ["Relaxed BaMn₂P₂: space group I4/mmm, 5 atoms in the primitive cell, 17.25 Å³ per atom, 5.95 g/cm³", "Neighbours: Ba has 8 P at 3.26 Å [BaP₈ cube]. Mn has 4 P at 2.21 Å and 4 Mn at 2.64 Å [MnP₄ tetrahedron, angles 107 to 115°]. P has 4 Mn at 2.21 Å and 4 Ba at 3.26 Å. The shortest Ba–Mn distance is 3.61 Å and Ba–Ba 3.74 Å.", "DFT ends in this structure both from the starting structure and from a learned potential's guess.", "Formation energy: −0.818 eV per atom, from bcc Ba (space group Im-3m), α-Mn (space group I-43m) and black P (space group Cmce; measured enthalpies usually start from red P or else from white P, which lies higher).", "Magnetism: ferromagnetic, with a net moment of 2.26 μB per formula unit (μ₀M = 0.305 T). The moments within atomic spheres, whose radii are about 0.4 of each atom's shortest bond and so grow with it, are Ba −0.03, Mn 1.11, P −0.03 μB.", "This is the lowest state found from 20 collinear starts. On the structure relaxed from parallel spins, rougher runs with fewer k-points give the states these energies in meV per Mn, by the share of Mn–Mn pairs that are opposed: parallel, 0; none at 2.64 Å and all at 6.18 Å, +10.8; 1/4 at 2.64 Å and none at 6.18 Å, +24; half at 2.64 Å and half at 6.18 Å (0.9 μB on Mn), +27. With each relaxed and with the full k-points, the best other state lies 10.5 meV per Mn higher. The list leaves out further states, from +29 up.", "Band gap (LDA): none, so it is a metal. The density of states at the Fermi level, averaged over about 0.1 eV, is 0.76 per eV per atom. Its spin polarisation is 40%, in favour of the minority spin."]}, "run_times": {"this_calculation": ["The learned potential PET-OMat, first guess at the structure, which DFT may not use (5 atoms): 7 s on 4 vCPUs (AMD EPYC).", "LDA single point, 27 runs: from 4 s (5 atoms, 100 k-points, spin-polarised) to 9 s (10 atoms, 576 k-points, spin-polarised) on 4 vCPUs (AMD EPYC), summing to 2.7 min.", "LDA single point, 2 runs (20 atoms, spin-polarised): 6 s (128 k-points, light settings) and 16 s (288 k-points) on 16 vCPUs (AMD EPYC).", "LDA relaxation, 6 runs: from 4 s (5 atoms, 147 k-points, spin-polarised, 2 steps) to 10 s (10 atoms, 256 k-points, 5 steps) on 4 vCPUs (AMD EPYC), summing to 40 s.", "LDA relaxation, 6 runs (spin-polarised): from 5 s (10 atoms, 200 k-points, 5 steps) to 26 s (10 atoms, 196 k-points, 8 steps) on 16 vCPUs (AMD EPYC), summing to 59 s.", "LDA single point, 2 runs (5 atoms, 400 k-points, spin-polarised, light settings): 11 to 19 s each on 4 vCPUs (AMD EPYC).", "LDA relaxation, 2 runs (5 atoms, 400 k-points, spin-polarised, 10 steps): 68 to 74 s each on 4 vCPUs (AMD EPYC).", "LDA single point with band energies (5 atoms, 1,152 k-points, bands at 223 k-points, spin-polarised): 13 s on 4 vCPUs (AMD EPYC).", "Together these used 48 vCPU-minutes."]}}